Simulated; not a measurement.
{"material": "Hf0.5Zr0.5O2, as a (011) film at +2% biaxial strain", "wanted": "its permittivity, stiffness and piezoelectric constants", "series": ["Hf0.5Zr0.5O2, in a cell of 32 formula units, as a film at +2% strain: the film's plane changes", "Hf0.5Zr0.5O2, in a cell of 32 formula units, as a (011) film: the strain changes", "Fluorite oxides, in a cell of 32 formula units, as a (011) film at +2% strain: the host changes"], "method": "Plane-wave PAW DFT in our DFT code, at 0 K, in a neutral periodic cell of 32 formula units, Hf16Zr16O64, with a smooth cutoff centred at 570 eV (510 in HSE06). Structures were searched with the learned potential PET-MAD, and relaxed on the forces of r²SCAN+rVV10. The cations are in one fixed quasi-random arrangement. The film is a bulk cell with no surfaces, whose plane is held at this strain from the same composition's stress-free polar phase (positive is tensile). It can stretch and shear out of that plane. The other phases are clamped to that plane, each in the lowest of the orientations that fit it best. One that wasn't found may last in an orientation that fits less well. Values in r²SCAN, PBEsol and LDA are each relaxed again in that functional, on its own lattice. Gaps are between the last filled and the first empty level on four k-points that include Γ, after a search for lower electronic states, and HSE06's are on the r²SCAN+rVV10 structures. Optical permittivities and Born charges are by perturbation theory, on k-points that our DFT code refines. The ions' harmonic response, the stiffness and the Berry phases are by finite differences on the k-point (¼, ¼, ¼).", "definitions": "Permittivities are relative and at fixed strain, stiffnesses are at fixed field, and piezoelectric constants are the proper ones. All are those of one domain, with no part from moving walls, hopping defects or a change of phase. Axes 1, 2 and 3 are x, y and z, which lie along or near each cell's a, b and c. In the polar phase a is the long axis, and c points along the polarisation as counted from the fluorite structure. The tetragonal phase has a cell like the fluorite's, and its fourfold axis is that of its largest shift, which is usually a. d33f is along the normal of the film, with the plane across it clamped. A mean is a third of the trace. Stiffnesses are the slopes of the stress in the strained state, and C13 is that of σ3. The effective polar frequency is that at which one vibration with all the Born charges' strength would give the ions' part of the permittivity. The shifts are means along axis 3, for a field or a strain along it, and linearity is tested only there. Coordinations are Hoppe's effective ones.", "known_errors": ["Mean errors of r²SCAN+rVV10 against measurements at room temperature, with marks that were set beforehand: monoclinic and polar fluorites' static permittivity, 17% on 4 values (mark 25%); bulk yttria-stabilised zirconia's static permittivity, 21% on 4 values (mark 20%) and 44% on 1 change with doping, which misses; doped tetragonal and cubic films' static permittivity, 41% on 6 values (mark 25%), which misses; yttria-stabilised zirconia's optical permittivity, 9% on 1 value (mark 10%).", "For HfO2 and its alloys alone, the sizes were off by these amounts: static permittivity −31 to +145% (8 values).", "For ZrO2 and its alloys alone, the sizes were off by these amounts: static permittivity −11 to +27% (6 values); optical permittivity +9% (1 value).", "Laboratories differ by up to about half on these permittivities. Stiffnesses, piezoelectric constants, strained films and uncompensated vacancies weren't checked against measurements.", "Against denser k-meshes, in one or two doped cells, the semilocal permittivities, stiffnesses and e33 moved by 0.2% at most, and the shears' e by under 2%, but the one k-point splits tetragonal HfO2's two equal principal values by up to 6%.", "In 16 polar cells VASP, along our DFT code's patterns of shifts, differed on average by 2.9% in the ions' part of ε33, 3.7% in e33 and 0.6% in C33.", "In 3 doped hafnias, the standard deviation between two or three quasi-random arrangements was 0 to 2% in the monoclinic phase's mean static permittivity, 1 to 5% in the polar one's, 18 to 39% in the tetragonal one's and 7 to 43% in e33.", "In 5 doped zirconias, the standard deviation between two or three quasi-random arrangements was 0 to 1% in the monoclinic phase's mean static permittivity, 1 to 10% in the polar one's, 2 to 7% in the tetragonal one's and 3 to 32% in e33."], "phases": {"polar orthorhombic (Pca2₁)": {"mean_static_permittivity": {"r²SCAN+rVV10": 25.2, "r²SCAN": 26.2, "PBEsol": 26.6, "LDA": 24.7}, "static_permittivity_normal_to_the_film": {"r²SCAN+rVV10": 25.9, "r²SCAN": 27.0, "PBEsol": 27.4, "LDA": 25.4}, "static_permittivity_11_22_33": {"r²SCAN+rVV10": [21.5, 26.9, 27.1], "r²SCAN": [21.8, 28.4, 28.5], "PBEsol": [22.9, 28.9, 28.1], "LDA": [21.8, 26.7, 25.7]}, "mean_optical_permittivity": {"r²SCAN+rVV10": 4.88, "r²SCAN": 4.85, "PBEsol": 5.32, "LDA": 5.32}, "e33_C_per_m2": {"r²SCAN+rVV10": -1.75, "r²SCAN": -1.77, "PBEsol": -1.66, "LDA": -1.7}, "e31_C_per_m2": {"r²SCAN+rVV10": -2.86, "r²SCAN": -3.46, "PBEsol": -2.74, "LDA": -2.08}, "e32_C_per_m2": {"r²SCAN+rVV10": -2.06, "r²SCAN": -2.15, "PBEsol": -1.97, "LDA": -1.81}, "e15_C_per_m2": {"r²SCAN+rVV10": -0.53, "r²SCAN": -0.64, "PBEsol": -0.52, "LDA": -0.39}, "e24_C_per_m2": {"r²SCAN+rVV10": 0.6, "r²SCAN": 0.57, "PBEsol": 0.65, "LDA": 0.67}, "d33f_pm_per_V": {"r²SCAN+rVV10": -3.13, "r²SCAN": -3.19, "PBEsol": -3.0, "LDA": -2.75}, "C11_C22_C33_GPa": {"r²SCAN+rVV10": [289, 368, 368], "r²SCAN": [240, 365, 366], "PBEsol": [283, 354, 354], "LDA": [341, 373, 368]}, "C23_C13_C12_GPa": {"r²SCAN+rVV10": [112, 72, 103], "r²SCAN": [109, 54, 85], "PBEsol": [110, 75, 104], "LDA": [119, 98, 130]}, "C44_C55_C66_GPa": {"r²SCAN+rVV10": [89, 76, 119], "r²SCAN": [87, 65, 111], "PBEsol": [83, 71, 113], "LDA": [89, 83, 125]}, "gap_eV": {"r²SCAN+rVV10": 4.53, "r²SCAN": 4.56, "PBEsol": 3.99, "LDA": 3.99, "HSE06": 5.67}, "lattice_constants_A": {"r²SCAN+rVV10": [5.355, 5.046, 5.083], "r²SCAN": [5.372, 5.058, 5.099], "PBEsol": [5.347, 5.039, 5.074], "LDA": [5.302, 5.0, 5.03]}, "what_explains_them_in_r²SCAN+rVV10": {"angles_deg": [92.0, 90.0, 90.0], "volume_per_cation_site_A3": 34.32, "density_g_per_cm3": 8.074, "by_element": {"Hf": {"coordination": 6.6, "bond_A": 2.142, "bader_charge_e": 2.73, "mean_born_charge_e": 5.24, "shift_against_O_pm_per_MV_per_cm": 0.88, "shift_against_O_pm_per_percent_of_strain": -1.18}, "Zr": {"coordination": 6.6, "bond_A": 2.154, "bader_charge_e": 2.69, "mean_born_charge_e": 5.32, "shift_against_O_pm_per_MV_per_cm": 0.96, "shift_against_O_pm_per_percent_of_strain": -1.27}, "O": {"coordination": 3.4, "bond_A": 2.148, "bader_charge_e": -1.36, "mean_born_charge_e": -2.64}}, "mean_stress_in_the_plane_GPa": 7.0, "anions'_mean_polar_shift_A": 0.269, "effective_polar_frequency_per_cm": 288, "ions'_part_of_the_permittivity_33": {"linear": 22.3, "between fields of ±1 MV/cm": 22.3}, "with_the_ions_clamped": {"e33_C_per_m2": 0.62, "C33_GPa": 418}, "ions'_part_of_e33_C_per_m2": {"linear": -2.37, "between strains of ±0.5%": -2.38}}}, "tetragonal (P4₂/nmc)": {"not_found": "It relaxed to a structure nearer to the polar phase. It ended 0.04 Å rms from the pure polar phase, with 0 atoms over 0.7 Å from its sites, and 8% of the way to the Pbcn phase."}, "monoclinic (P2₁/c)": {"orientation": "It has its long axis (when stress-free) at about 45° to the film's normal, its twofold axis in the film's plane and the normal within its obtuse angle.", "mean_static_permittivity": {"r²SCAN+rVV10": 20.7, "r²SCAN": 21.1, "PBEsol": 21.4, "LDA": 20.3}, "static_permittivity_normal_to_the_film": {"r²SCAN+rVV10": 22.3, "r²SCAN": 22.5, "PBEsol": 22.8, "LDA": 21.6}, "static_permittivity's_principal_values": {"r²SCAN+rVV10": [18.5, 21.2, 22.4], "r²SCAN": [18.4, 22.0, 22.8], "PBEsol": [18.7, 22.2, 23.3], "LDA": [18.2, 20.7, 22.0]}, "mean_optical_permittivity": {"r²SCAN+rVV10": 4.95, "r²SCAN": 4.92, "PBEsol": 5.37, "LDA": 5.38}, "gap_eV": {"r²SCAN+rVV10": 4.55, "r²SCAN": 4.52, "PBEsol": 3.95, "LDA": 3.98, "HSE06": 5.65}, "lattice_constants_A": {"r²SCAN+rVV10": [5.355, 4.917, 5.03], "r²SCAN": [5.372, 4.923, 5.053], "PBEsol": [5.347, 4.905, 5.029], "LDA": [5.302, 4.876, 4.977]}, "what_explains_them_in_r²SCAN+rVV10": {"angles_deg": [94.2, 90.0, 90.0], "volume_per_cation_site_A3": 33.03, "density_g_per_cm3": 8.388, "by_element": {"Hf": {"coordination": 6.7, "bond_A": 2.126, "bader_charge_e": 2.72, "mean_born_charge_e": 5.21, "shift_against_O_pm_per_MV_per_cm": 0.61}, "Zr": {"coordination": 6.7, "bond_A": 2.137, "bader_charge_e": 2.68, "mean_born_charge_e": 5.28, "shift_against_O_pm_per_MV_per_cm": 0.65}, "O": {"coordination": 3.4, "bond_A": 2.127, "bader_charge_e": -1.35, "mean_born_charge_e": -2.62}}, "mean_stress_in_the_plane_GPa": -3.5, "effective_polar_frequency_per_cm": 333, "ions'_part_of_the_permittivity_33": {"linear": 15.3, "between fields of ±1 MV/cm": 15.3}}}}, "changes": {"from": "Hf0.5Zr0.5O2, as a (011) film at 0% biaxial strain", "the polar phase's static permittivity normal to the film": {"r²SCAN+rVV10": 1.6, "r²SCAN": 1.8, "PBEsol": 1.7, "LDA": 1.3, "methods_agree_on_the_sign": "yes"}, "the polar phase's e33, in C/m²": {"r²SCAN+rVV10": -0.24, "r²SCAN": -0.4, "PBEsol": -0.23, "LDA": -0.09, "methods_agree_on_the_sign": "yes"}, "the polar phase's d33 with its plane clamped, in pm/V": {"r²SCAN+rVV10": -1.23, "r²SCAN": -1.41, "PBEsol": -1.29, "LDA": -1.01, "methods_agree_on_the_sign": "yes"}}, "r²SCAN+rVV10_structure_of_the_polar_phase": {"cell_A": [[10.711, 0.0, 0.0], [-0.002, 10.09, -0.165], [-0.002, -0.191, 10.164]], "fractional_positions": {"Hf": "0.9829 0.9917 0.0004; 0.9829 0.9913 0.5008; 0.0162 0.7590 0.2500; 0.9827 0.4917 0.4998; 0.0155 0.2584 0.7489; 0.7342 0.7578 0.4994; 0.7344 0.2584 0.4996; 0.5157 0.7578 0.7489; 0.5154 0.7579 0.2491; 0.4824 0.4920 0.0001; 0.4825 0.4922 0.5002; 0.5156 0.2591 0.7493; 0.2674 0.9910 0.2505; 0.2346 0.7589 0.9998; 0.2346 0.7584 0.4993; 0.2344 0.2578 0.9989", "Zr": "0.0153 0.7580 0.7488; 0.9844 0.4919 0.0014; 0.0156 0.2569 0.2492; 0.7668 0.9927 0.7505; 0.7671 0.9913 0.2518; 0.7349 0.7577 0.9996; 0.7667 0.4917 0.7504; 0.7665 0.4921 0.2515; 0.7353 0.2585 0.9996; 0.4832 0.9917 0.0008; 0.4835 0.9912 0.5016; 0.5145 0.2583 0.2495; 0.2665 0.9918 0.7515; 0.2670 0.4922 0.7506; 0.2667 0.4927 0.2505; 0.2345 0.2573 0.4994", "O": "0.8629 0.8596 0.8755; 0.8873 0.8583 0.6241; 0.8634 0.8565 0.3756; 0.8893 0.8582 0.1255; 0.9336 0.5934 0.8227; 0.8182 0.5933 0.5709; 0.9348 0.5930 0.3222; 0.8170 0.5927 0.0720; 0.8634 0.3579 0.8740; 0.8880 0.3576 0.6243; 0.8621 0.3581 0.3760; 0.8876 0.3582 0.1250; 0.9338 0.0940 0.8235; 0.8173 0.0930 0.5709; 0.9345 0.0916 0.3240; 0.8180 0.0925 0.0728; 0.6124 0.8933 0.8756; 0.6369 0.8921 0.6263; 0.6132 0.8923 0.3765; 0.6366 0.8928 0.1269; 0.6818 0.6599 0.8196; 0.5693 0.6579 0.5711; 0.6820 0.6600 0.3210; 0.5678 0.6581 0.0719; 0.6123 0.3942 0.8763; 0.6367 0.3930 0.6260; 0.6131 0.3937 0.3774; 0.6362 0.3944 0.1259; 0.6812 0.1602 0.8196; 0.5687 0.1592 0.5713; 0.6827 0.1592 0.3219; 0.5691 0.1586 0.0710; 0.3625 0.8568 0.8752; 0.3873 0.8560 0.6251; 0.3621 0.8573 0.3747; 0.3867 0.8573 0.1257; 0.4346 0.5929 0.8225; 0.3176 0.5930 0.5708; 0.4346 0.5933 0.3229; 0.3174 0.5935 0.0708; 0.3629 0.3575 0.8749; 0.3889 0.3583 0.6248; 0.3628 0.3590 0.3749; 0.3875 0.3584 0.1236; 0.4335 0.0936 0.8217; 0.3169 0.0921 0.5722; 0.4331 0.0919 0.3217; 0.3164 0.0933 0.0731; 0.1133 0.8938 0.8774; 0.1368 0.8933 0.6255; 0.1135 0.8942 0.3767; 0.1372 0.8942 0.1268; 0.1826 0.6594 0.8221; 0.0699 0.6580 0.5698; 0.1824 0.6607 0.3204; 0.0692 0.6598 0.0720; 0.1134 0.3927 0.8759; 0.1358 0.3934 0.6259; 0.1125 0.3939 0.3761; 0.1379 0.3928 0.1255; 0.1819 0.1600 0.8205; 0.0679 0.1576 0.5721; 0.1825 0.1582 0.3203; 0.0691 0.1586 0.0693"}}, "run_times": ["one phase's search with PET-MAD, and its r²SCAN+rVV10 relaxations in our DFT code, 3 runs (96 atoms): 60 to 85 s each on 4 vCPUs (AMD EPYC).", "one phase's r²SCAN+rVV10 relaxations in our DFT code as a clamped film, with starts and steps from PET-MAD, 3 runs (96 atoms): 49 to 313 s each on 8 vCPUs (AMD EPYC, Intel Xeon).", "r²SCAN+rVV10 relaxations and responses to fields and strains, for 2 phases, in our DFT code (96 atoms): 7,089 s on 16 vCPUs (Intel Xeon).", "the phases relaxed again in r²SCAN, in our DFT code, with steps from PET-MAD (96 atoms): 147 s on 8 vCPUs (Intel Xeon).", "r²SCAN relaxations and responses to fields and strains, for 2 phases, in our DFT code (96 atoms): 1,997 s on 16 vCPUs (Intel Xeon).", "the phases relaxed again in PBEsol, in our DFT code, with steps from PET-MAD (96 atoms): 225 s on 8 vCPUs (Intel Xeon).", "PBEsol relaxations and responses to fields and strains, for 2 phases, in our DFT code (96 atoms): 1,417 s on 16 vCPUs (Intel Xeon).", "the phases relaxed again in LDA, in our DFT code, with steps from PET-MAD (96 atoms): 99 s on 8 vCPUs (Intel Xeon).", "LDA relaxations and responses to fields and strains, for 2 phases, in our DFT code (96 atoms): 2,813 s on 16 vCPUs (Intel Xeon).", "HSE06 single points in our DFT code, with a search for lower electronic states (96 atoms): 796 s on 16 vCPUs (Intel Xeon)."]}